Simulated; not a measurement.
{"formula": "YI3", "space_group": "R-3", "property": "one free layer's structure and bands, and the energy to peel it off the crystal", "method": {"name": "r²SCAN+rVV10, with HSE06 for the gap that is marked so", "program": "dft", "known_error": "In our tests its exfoliation energies lay within the wide scatter of measurements for three crystals and 35% under the one measurement for a fourth, the gaps of 11 monolayers were on average a fifth narrower than tunnelling spectra give on a substrate (which itself narrows them), and the ionisation energies of three dichalcogenides were within 0.15 eV of the usual values on a substrate, so that with the narrow gaps their affinities came out 0.4 to 0.6 eV too large, while wide-gap BN's ionisation energy was 1.5 eV too small. Those tests were all without HSE06."}, "notes": ["The layer's other figures leave out spin–orbit coupling.", "The shortest contact between the crystal's layers is I–I.", "The layer was relaxed with about 14 Å of vacuum between its images, keeping its symmetry, and wasn't tested for distortions or unstable vibrations. Its cell is converged to about 0.3% by its stress, with any steps made between relaxations in fixed cells.", "The space group and the ground state are the bulk crystal's, as are the sizes of the errors in the later notes, though their warnings about the method hold for the layer too.", "The remaining notes are on the crystal's structure and ground state.", "The gap of a halide in r²SCAN+rVV10 is typically 25 to 35% too narrow, by our tests.", "With spin–orbit coupling a gap in r²SCAN+rVV10 is usually too narrow, so it needn't be nearer the real one than the gap without."], "caution": "Some of these results are doubtful; see the notes after them.", "structure": {"free_layer": {"layer_group_in_its_standard_setting": "p-31m", "cell": {"a": 7.534, "b": 7.534, "gamma": 120.0}, "columns": ["element", "x", "y", "height_Å"], "atoms": [["Y", 0.3333, 0.6667, 0.0], ["Y", 0.6667, 0.3333, 0.0], ["I", 0.0, 0.3453, -1.753], ["I", 0.3453, 0.0, -1.753], ["I", 0.6547, 0.6548, -1.753], ["I", 0.0, 0.6548, 1.753], ["I", 0.3453, 0.3453, 1.753], ["I", 0.6547, 0.0, 1.753]], "relaxed_in": "r²SCAN+rVV10"}, "bulk_crystal": {"cell": {"a": 7.493, "c": 20.812}, "sites": [["Y", "6c", 0, 0, 0.1663], ["I", "18f", 0.0009, 0.3423, 0.4158]], "relaxed_in": "r²SCAN+rVV10", "starting_structure": "a measured one from the Crystallography Open Database"}}, "values": {"exfoliation_energy_meV_per_Å2": 11.3, "exfoliation_energy_meV_per_atom": 69, "layer_band_gap_eV": 3.34, "layer_gap_is_direct": null, "layer_least_direct_gap_eV": 3.44, "layer_least_direct_gap_at": "M", "layer_band_gap_hse06_eV": 3.92, "layer_band_gap_with_spin_orbit_eV": 3.0, "layer_ionisation_energy_eV": 6.84, "layer_electron_affinity_eV": 3.49, "layer_magnetic_order": "none", "layer_thickness_between_outermost_nuclei_Å": 3.51, "layer_strain_when_freed_percent": 0.5, "layer_spacing_in_the_crystal_Å": 6.94, "shortest_contact_between_layers_Å": 4.23}, "ground_state": {"method": "r²SCAN+rVV10", "program": "dft", "energy_above_hull_meV_per_atom": 0, "magnetic_order": "none"}, "notes_on_the_results": {"notes": ["The layer's gap comes out indirect, with its valence top at Γ and its conduction bottom at M, but by under 0.1 eV, too little for the method to settle.", "In HSE06, by the DFT code, at the same positions and without spin–orbit coupling, the layer's gap is 3.92 eV, indirect by 0.11 eV. The crystal's gap in HSE06 is 3.67 eV.", "In the DFT code's r²SCAN+rVV10, the layer's gap is 3.00 eV with spin–orbit coupling and 3.34 eV without."]}, "run_times": {"this_property": ["r²SCAN+rVV10 single point, 8 runs (8 atoms): from 10 s (9 k-points, cell with vacuum) to 14 s (36 k-points) on 4 vCPUs (AMD EPYC), summing to 93 s.", "r²SCAN+rVV10 relaxation in a fixed cell, 4 runs (8 atoms, 9 k-points, cell with vacuum): from 15 s (3 steps) to 17 s (4 steps) on 4 vCPUs (AMD EPYC), summing to 63 s.", "r²SCAN+rVV10 single point with band energies, 4 runs (8 atoms, 9 k-points, bands at 31 k-points, cell with vacuum): 8 to 15 s each on 16 vCPUs (AMD EPYC), summing to 46 s.", "HSE06 single point with band energies (8 atoms, 12 k-points, bands at 3 k-points, cell with vacuum): 27 s on 32 vCPUs (AMD EPYC).", "HSE06 single point with band energies (8 atoms, 16 k-points, bands at 1 k-point): 14 s on 16 vCPUs (AMD EPYC).", "r²SCAN+rVV10+SOC single point with band energies, 2 runs (8 atoms, 12 k-points, cell with vacuum): 15 s (with a search for the band edges over many further k-points) and 24 s (bands at 8 k-points) on 16 vCPUs (AMD EPYC).", "Together these used 51 vCPU-minutes."]}}